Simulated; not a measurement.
{"formula": "AgMgGaTe3", "space_group": "Cm", "property": "spin–orbit splittings at the band edges", "method": {"name": "r²SCAN with spin–orbit coupling", "program": "dft", "known_error": "In our tests on 11 semiconductors with no atom heavier than tellurium, r²SCAN's split-off energies were typically 5% under the measured ones (in Carrier and Wei, arXiv:cond-mat/0403409), while its gaps are usually too narrow, and its spin splittings have had only one test against measurement (Sakano et al., arXiv:1205.3005)."}, "notes": ["The bands, and so the gap, were made self-consistent with spin–orbit coupling, with no atom moved.", "The remaining notes are on the crystal's structure and ground state.", "r²SCAN+rVV10 puts Cu's and Ag's filled d levels too high, so such a compound's gap is typically 0.6 to 1.1 eV too narrow, and can close."], "caution": "Some of these results are doubtful; see the notes after them.", "structure": {"cell": {"a": 14.784, "b": 4.408, "c": 6.409, "beta": 115.9}, "sites": [["Ag", "2a", 0, 0, 0], ["Mg", "2a", 0.328, 0, 0.3292], ["Ga", "2a", 0.6594, 0, 0.6423], ["Te", "2a", 0.1619, 0, 0.8896], ["Te", "2a", 0.4988, 0, 0.2574], ["Te", "2a", 0.8239, 0, 0.5852]], "relaxed_in": "r²SCAN+rVV10", "starting_structure": "a calculated one, made by putting other elements into a structure from the Materials Project or the Crystallography Open Database and relaxing it with the learned potential PET-OMat"}, "values": {"r²SCAN_gap_without_the_coupling_eV": 0.62, "r²SCAN_gap_with_the_coupling_eV": 0.57, "valence_top_at": "Γ", "conduction_bottom_at": "Γ", "valence_spin_splitting_meV": 9, "valence_spin_splitting_coefficient_α_eV_Å": 0.42, "conduction_spin_splitting_meV": 0, "conduction_spin_splitting_coefficient_α_eV_Å": 0.35}, "ground_state": {"method": "r²SCAN+rVV10", "program": "dft", "energy_above_hull_meV_per_atom": 31, "magnetic_order": "none"}, "notes_on_the_results": {"notes": ["r²SCAN's gap with the coupling, 0.57 eV, is well under HSE06's with spin–orbit coupling, 0.97, which can make the spin splittings many times too large.", "Without the coupling, neither edge is a threefold level that lies clear of the other bands, so no split-off energy is given.", "Spins at the valence edge: the band's two branches lie 8.8 meV apart. The edge lies 0.024 Å⁻¹ from Γ, where time reversal makes them meet, and under 1 meV higher than the band there. Near Γ they part by 2αk, with a linear coefficient α of 0.42 eV Å along [0 1 0], 0.19 along [1 0 −1], and next to nothing at right angles to both. The spins mix Rashba's pattern with Dresselhaus's. Their component along any one axis makes up at most 86% of their squared length, with each direction of k weighted by its splitting squared. By the same measure, Rashba's pattern makes up 70%. But the spin–orbit field that splits the branches keeps less to one axis than the spins do, since they follow it more fully along some axes than along others. The field's share, which is the largest α² over the sum of α² along α's three principal axes, is 82%, and counts as the overall share.", "Spins at the conduction edge: the band's two branches lie within 1 meV of each other. Near Γ they part by 2αk, with a linear coefficient α of 0.35 eV Å along [0 1 0], 0.16 roughly along [3 0 2], and next to nothing at right angles to both. The spins mix Rashba's pattern with Dresselhaus's. Their component along any one axis makes up at most 83% of their squared length, with each direction of k weighted by its splitting squared. By the same measure, Rashba's pattern makes up 57%."]}, "run_times": {"this_property": ["r²SCAN single point, 2 runs (6 atoms): 9 s (48 k-points) and 18 s (192 k-points) on 4 vCPUs (AMD EPYC).", "r²SCAN single point with band energies, 2 runs (6 atoms, 135 k-points): 16 s (bands at 21 k-points) and 34 s (bands at 164 k-points) on 4 vCPUs (AMD EPYC).", "r²SCAN+SOC single point with band energies (6 atoms, 72 k-points, with a search for the band edges over many further k-points): 24 s on 16 vCPUs (AMD EPYC).", "Together these used 12 vCPU-minutes."]}}